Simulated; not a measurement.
{"formula": "SrAuZn2Al", "space_group": "I4mm", "property": "Mössbauer parameters", "of": {"nucleus": "197Au"}, "method": {"name": "r²SCAN", "program": "dft", "known_error": "Those of linear gold(I) were 11 to 38% too small, and those of square-planar gold(III) up to 1.9 mm/s off, most of all where the measured one is near zero."}, "notes": ["Spin–orbit coupling is left out, which can move the gradients at and beside Au. In our tests it moved some heavy elements' by next to nothing, and Bi's in Bi₂Se₃ by over half.", "The line was fitted to shifts from −1.47 to +2.45 mm/s, so one outside that range may be further off."], "values": {"sites": {"Au": {"isomer_shift_mm_per_s": null, "quadrupole_splitting_mm_per_s": -0.69, "Vzz_1e21_V_per_m2": -6.51, "asymmetry": 0, "Vzz_axis": "along c (towards a neighbouring Al)"}}}, "structure": {"cell": {"a": 4.472, "c": 10.516}, "sites": [["Sr", "2a", 0, 0, 0], ["Au", "2a", 0, 0, 0.3876], ["Zn", "4b", 0, 0.5, 0.25], ["Al", "2a", 0, 0, 0.6276]], "relaxed_in": "r²SCAN", "starting_structure": "a calculated one from the Open Quantum Materials Database"}, "ground_state": {"method": "r²SCAN", "program": "dft", "energy_above_hull_meV_per_atom": 64, "magnetic_order": "none"}, "notes_on_the_results": {"notes": ["The parameters are for atoms at rest. Velocities are for the γ ray of 77.3 keV. The splitting has the sign of eQVzz, for the ground level's tabulated quadrupole moment Q of +547 mb (Stone, IAEA, INDC(NDS)-0833, 2021).", "At Au the isomer shift comes out as +5.20 mm/s.", "By Löwdin's projections in the DFT code, Au's d orbitals hold 9.70 electrons, and dxy + dx²−y² − (dxz + dyz)/2 − dz² is +0.02, with z along the axis of Vzz. These counts move charge from anions to cations, so they compare only between sites with like neighbours, and to about 0.03 electron. A positive imbalance makes Vzz more positive, but uneven p orbitals, which aren't counted, often outweigh it.", "The isomer shift is against a source in Pt, from the density at the nucleus by a straight line that is fitted to the measured shifts of 12 sites. It misses those by nearly a fifth of their range, so the shift isn't given as a value."]}, "run_times": {"this_property": ["r²SCAN single point with electric field gradients (5 atoms, 3,888 k-points): 28 s on 4 vCPUs (Intel Xeon).", "r²SCAN single point with electric field gradients on a coarser k-mesh as a check (5 atoms, 1,728 k-points): 13 s on 4 vCPUs (Intel Xeon).", "r²SCAN single point (5 atoms, 864 k-points): 23 s on 4 vCPUs (AMD EPYC).", "Together these used 4.3 vCPU-minutes."]}}